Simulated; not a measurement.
{"formula": "Zr4RhSi", "space_group": "I422", "property": "electric field gradients and quadrupole couplings", "method": {"name": "r²SCAN", "program": "dft", "known_error": "In our tests on 74 crystals, 83 quadrupole couplings of various elements lay typically 10% from the measured ones, and within 25% four times in five, though small ones can be far off."}, "notes": ["The gradients are for atoms at rest. Vzz is the tensor's principal value of largest size. A coupling is the size of eQVzz/h, for the isotope's tabulated quadrupole moment Q (Stone, IAEA, INDC(NDS)-0833, 2021)."], "caution": "Some of these results are doubtful; see the notes after them.", "values": {"sites": {"Zr": {"Vzz_1e21_V_per_m2": 6.74, "asymmetry": 0.95, "Vzz_axis": "at right angles to c (towards a neighbouring Zr)", "isotope": "91Zr", "quadrupole_coupling_size_MHz": 28.7, "highest_NQR_line_MHz": 7.65}, "Rh": {"Vzz_1e21_V_per_m2": -8.16, "asymmetry": 0.0}, "Si": {"Vzz_1e21_V_per_m2": 3.08, "asymmetry": 0.0}}}, "structure": {"cell": {"a": 6.587, "c": 5.388}, "sites": [["Zr", "8j", 0.1604, 0.6604, 0.25], ["Rh", "2a", 0, 0, 0], ["Si", "2b", 0, 0, 0.5]], "relaxed_in": "r²SCAN", "starting_structure": "a calculated one from the Alexandria database"}, "ground_state": {"method": "r²SCAN", "program": "dft", "energy_above_hull_meV_per_atom": 28, "magnetic_order": "none"}, "notes_on_the_results": {"notes": ["At Rh and Si, a coarser mesh of k-points may change the gradient by up to a quarter, or by 0.04 × 10²¹ V/m² where it is small.", "Where the asymmetry is near 1, Vzz's sign and axis say little."]}, "run_times": {"this_property": ["r²SCAN single point with electric field gradients (6 atoms, 15×15×15 k-mesh): 14 s on 16 vCPUs (AMD EPYC).", "r²SCAN single point with electric field gradients (6 atoms, 12×12×12 k-mesh): 30 s on 4 vCPUs (AMD EPYC).", "Together these used 5.7 vCPU-minutes."]}}